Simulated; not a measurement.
{"formula": "MgSiAs2", "space_group": "I-42d", "property": "point defect", "of": {"defect": "P on Si's site"}, "method": {"name": "DD-RSH-CAM supercell at one k-point, with the atoms held where r²SCAN left them after a search in PBEsol, and corrected for its size", "program": "VASP 6.6.1, with our DFT code for the band gap and the permittivities, and pydefect 0.10.1 for the correction", "known_error": "Seventeen donors' levels were 0.19 eV from measured ones on average, but the six deeper than 0.1 eV were 0.4 off and the worst 1.7."}, "notes": ["Charges from +1 to −3 were calculated, in a supercell of 48 atoms whose images lie 10.8 Å apart. There, at one k-point, VASP relaxed 18 defect structures with PBEsol, and then, with r²SCAN, the best at each charge that the defect held. A relaxation stops, often at its first step in the second functional, once it is predicted to gain under 4 meV more in the first or 8 meV in the second, and that gain is counted. One that runs out of steps may have up to 50 meV left. The size correction (after Kumagai and Oba) uses a static permittivity of 10.7 to 11.0 by axis.", "VASP then ran DD-RSH-CAM on four of the defect's structures and on the perfect cell, with the atoms held. Those are the states that were stable in r²SCAN or might become so, and the hybrid hasn't tested any other charge. The valence-band top is the perfect cell's highest level, moved by r²SCAN's step from its k-point to the true top, and the gap of 1.9 eV is DD-RSH-CAM's by our DFT code. DD-RSH-CAM's share of exact exchange falls from 100% at short range to 12% at long range, which is the inverse of the crystal's electronic permittivity, and is half way between at 0.4 Å.", "Only the nearest neighbours are listed, so longer bonds may be left out.", "The remaining notes are on the crystal's structure and ground state.", "The gap in r²SCAN is typically 20 to 30% too narrow, by our tests."], "values": {"host_band_gap_eV": 1.92, "stable_charges": [1, -1], "further_charges_may_be_stable": true, "transition_levels": [{"charges": "+1/-1", "above_valence_band_eV": 1.63, "below_conduction_band_eV": 0.3}]}, "structure": {"cell": {"a": 5.917, "c": 10.686}, "sites": [["Mg", "4a", 0, 0, 0], ["Si", "4b", 0, 0, 0.5], ["As", "8d", 0.2865, 0.25, 0.125]], "relaxed_in": "r²SCAN", "starting_structure": "a calculated one from the Materials Project"}, "ground_state": {"method": "r²SCAN", "program": "our DFT code", "energy_above_hull_meV_per_atom": 0, "magnetic_order": "none"}, "notes_on_the_results": {"notes": ["As the Fermi level rises through the gap, the defect's charge goes from +1 to −1. (+1/−1) lies 1.63 eV above the valence-band top and 0.30 eV below the conduction-band bottom. It takes more than one electron at once, but there the charge 0 lies 0.01 eV higher, so near that a negative U isn't shown.", "Counting from the valence-band top, the study from r²SCAN's energies, in HSE06's gap of 1.8 eV, has (+1/−1) at 1.44 eV. That puts (+1/−1) 0.37 eV below HSE06's conduction-band bottom.", "At a charge of +1, it has 4 As at 2.34 Å, where Si had 4 As at 2.36 Å. At a charge of −1, it has 3 As at 2.34 Å, where Si had 4 As at 2.36 Å, and lies 1.4 Å off the site."]}, "run_times": {"this_property": ["Our DFT code, r²SCAN DFPT permittivity and Born charges with their ground state (8 atoms, 75 k-points, 144-point k-mesh for the field's response in a reduced basis): 3.2 min on 4 vCPUs (AMD EPYC).", "Our DFT code, RPA@r²SCAN dielectric matrix at one q-point with its ground state (8 atoms, 4 k-points, 780 empty bands, 150 eV screening cutoff): 16 s on 16 vCPUs (AMD EPYC).", "Our DFT code, DD-RSH-CAM single point (8 atoms, 75 k-points): 29 s on 16 vCPUs (Intel Xeon).", "Our DFT code, DD-RSH-CAM's screened stand-in single point with band energies (8 atoms, 75 k-points, bands at 3 k-points): 57 s on 16 vCPUs (AMD EPYC).", "Our DFT code, r²SCAN single point (8 atoms, 75 k-points): 7 s on 4 vCPUs (Intel Xeon).", "Our DFT code, HSE06 single point with band energies (8 atoms, 75 k-points, bands at 3 k-points): 53 s on 16 vCPUs (Intel Xeon).", "Our DFT code, r²SCAN single point with band energies (8 atoms, 5×5×5 k-mesh, bands at 4 k-points): 11 s on 4 vCPUs (Intel Xeon).", "Our DFT code, r²SCAN DFPT Γ-point phonons, permittivity and Born charges with their ground state (8 atoms, 75 k-points, 144-point k-mesh for the field's response in a reduced basis): 3.8 min on 16 vCPUs (Intel Xeon).", "pydefect, finite-size charge corrections, 28 runs: 2 to 4 s each on 4 vCPUs, summing to 72 s.", "Its runs, timed or not, include those on the perfect crystal, and the semilocal search for the defect's structures."]}}